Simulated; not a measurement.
{"formula": "Pd2RhTe6", "space_group": "C2/m", "property": "orbital make-up of the electronic states", "method": {"name": "r²SCAN+rVV10, with Löwdin's projections of the states", "program": "our DFT code", "known_error": "In our tests on 61 crystals, our DFT code and VASP agreed within 0.05 eV on a centre and 1 point on a share nine times in ten, but another choice of orbitals often changes a share by 10 to 60% of itself, and typically moves a centre by 0.1 eV, or by 0.3 for an early metal's d and 0.7 for a metal's p."}, "notes": ["Our DFT code projects the states on free atoms' orbitals, made orthogonal by Löwdin's method, and our own script averages over energy, so counts and shares are approximate.", "A shell's centre is the mean energy of the middle 80% of its filled states, over all its element's atoms, and its marks are the means around their 10% and 90% points. Its count includes its share of the bonds, so a formally empty shell has one too.", "Energies are from the Fermi level, and states are counted down to −12 eV, or −17 for Te 5s and Te 5p. A shell may have gaps between its marks, so its centre is a mean and needn't be a level. Weight in a distant band can pull a mark far out, and the centre too.", "Densities of states are of both spins, and are converged to about 5%, except beside narrow peaks and in dips. Those at the Fermi level are averaged over about 0.1 eV, so beside a steep edge they take in its tail.", "The rest of the states lies in shells that aren't named, such as most elements' outer s, or in no orbital, as between the atoms. Most metals' empty p shells aren't projected on, so their neighbours' counts and shares take in part of that weight.", "These states are calculated without spin–orbit coupling, which would split Te 5p."], "structure": {"cell": {"a": 20.534, "b": 4.044, "c": 5.322, "beta": 90.86}, "sites": [["Pd", "4i", 0.3396, 0, 0.508], ["Rh", "2a", 0, 0, 0], ["Te", "4i", 0.1201, 0, 0.1933], ["Te", "4i", 0.2173, 0, 0.7561], ["Te", "4i", 0.4584, 0, 0.2796]], "relaxed_in": "r²SCAN+rVV10", "starting_structure": "a calculated one from the Open Quantum Materials Database"}, "values": {"filled_shells": {"Pd 4d": {"electrons_per_atom": 9.2, "centre_eV": -3.66, "lower_mark_eV": -5.3, "upper_mark_eV": -2.0}, "Rh 4d": {"electrons_per_atom": 8.3, "centre_eV": -3.19, "lower_mark_eV": -5.3, "upper_mark_eV": -1.5}, "Te 5s": {"electrons_per_atom": 1.9, "centre_eV": -11.93, "lower_mark_eV": -13.3, "upper_mark_eV": -6.9}, "Te 5p": {"electrons_per_atom": 4.1, "centre_eV": -3.78, "lower_mark_eV": -6.2, "upper_mark_eV": -1.1}}, "states_at_the_fermi_level_per_eV_per_atom": 0.4, "mean_states_per_eV_per_atom_in_ranges_from_the_fermi_level": {"−1.5 to 0 eV": 0.45, "−0.3 to 0 eV": 0.46, "0 to 0.3 eV": 0.37, "0 to 1.5 eV": 0.6}, "shares_at_the_fermi_level_percent": {"Te 5p": 58, "Pd 4d": 21, "Rh 4d": 11, "Te 5s": 7, "the rest": 4}, "states_at_the_fermi_level_per_eV_per_atom_of_its_element": {"Pd 4d": 0.37, "Rh 4d": 0.38, "Te 5s": 0.042, "Te 5p": 0.35}}, "ground_state": {"method": "r²SCAN+rVV10", "program": "our DFT code", "energy_above_hull_meV_per_atom": 20, "magnetic_order": "none"}, "notes_on_the_results": {"notes": ["Within 1.5 eV of the Fermi level the density of states, per eV and atom and averaged over about 0.1 eV, is highest (0.77) at +1.10 eV. Within 1.5 eV of the Fermi level it is lowest (0.23) at −0.60 eV.", "The remaining notes are on the crystal's structure and ground state.", "The crystal lies 20 meV per atom above another structure of this formula, one built by analogy with a form of Pd₂AuTe₆, in space group P-31m."]}, "run_times": {"this_property": ["Our DFT code, r²SCAN+rVV10 single point with density of states (9 atoms, 567 k-points, 3,757-point k-mesh for the density of states): 89 s on 16 vCPUs (AMD EPYC)."]}}